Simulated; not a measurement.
{"formula": "Fe2As3", "space_group": "R-3c", "property": "relaxed structure and formation energy", "method": {"name": "r²SCAN", "program": "dft", "known_error": "On magnetic metals in our tests, it missed measured formation enthalpies by 0.08 eV per atom and volumes by 2% on average. Its competing phases and elements may have used any of our builds. Put on one zero, their energies agreed within 0.13 meV per atom in nine of ten, but about one magnetic run in fifty ended in another state."}, "notes": ["A learned potential took the relaxation's first steps, and DFT finished it. No distortion of lower symmetry was looked for, except any that an order of spins or orbitals brings, so the crystal may be unstable against one.", "The hull is built from a list of measured and predicted phases of these elements, in the same method. Most of those were relaxed by a learned potential and then loosely by DFT, which in a few left the potential's cell as it was.", "In our tests the cohesive energies of 22 transition metals missed by 0.4 eV per atom on average, and a compound carries its elements' errors in proportion.", "The states at the Fermi level are averaged over about 0.1 eV.", "Our list of phases has no other structure of this formula, so none was compared.", "r²SCAN puts the magnetic metals Cr, Fe and Co too low in energy beside many of their compounds, so one that has been made can seem unstable, most of all where that element is among its competing phases. In our tests, the formation energies of CoSb, Co₂P, Zr₂Co, HfCo₂, FeGe, FeSi and Cr₃Si lay about 0.1 to 0.2 eV per atom above measured ones, but those of Pt's alloys with Cr or Fe (CrPt₃, FePt, FePt₃ and Fe₃Pt) lay about as far below.", "r²SCAN can give a metal moments that are too large, or that the real one lacks, and can choose the wrong order."], "values": {"formation_energy_eV_per_atom": -0.013, "energy_above_hull_meV_per_atom": 110, "cohesive_energy_eV_per_atom": 3.6, "band_gap_eV": 0.0, "states_at_fermi_level_per_eV_per_atom": 0.13, "unenhanced_sommerfeld_coefficient_mJ_per_K2_per_mol_of_atoms": 0.31, "density_g_per_cm3": 7.03, "volume_Å3_per_atom": 15.9, "magnetic_order": "antiferromagnetic", "kind_of_order_is_decided_in_this_method": true, "net_moment_μB_per_formula_unit": 0.0, "dimensions_of_bonding": 3, "is_polar": false, "nearest_neighbours_Å": {"Fe–As": 2.33}, "neighbours": {"Fe": "6 As (3 at 2.33 and 3 at 2.44 Å) and 1 Fe at 2.64 Å [FeAs₆ octahedron, angles 85 to 94°]", "As": "4 Fe (2 at 2.33 and 2 at 2.44 Å)"}, "lowest_mixture_of_other_formulas": [{"formula": "FeAs2", "space_group": "Pnnm", "share_of_atoms": 0.6, "formation_energy_eV_per_atom": -0.134, "structure_is_from": "the Materials Project"}, {"formula": "FeAs", "space_group": "Pnma", "share_of_atoms": 0.4, "formation_energy_eV_per_atom": -0.105, "structure_is_from": "the Materials Project"}], "energy_above_that_mixture_meV_per_atom": 110}, "structure": {"cell": {"a": 5.979, "c": 15.41}, "sites": [["Fe", "12c", 0, 0, 0.1644], ["As", "18e", 0.3426, 0, 0.25]], "relaxed_in": "r²SCAN", "before_relaxation": {"source": "a guess, made by putting other elements into a known structure and scaling its cell", "space_group": "R-3c", "cell": {"a": 5.983, "c": 14.637}, "sites": [["Fe", "12c", 0, 0, 0.1663], ["As", "18e", 0.3396, 0, 0.25]]}}, "notes_on_the_results": {"notes": ["Through its 6 As, Fe shares a face with 1 Fe, edges with 3 Fe, and corners with 9 Fe (Fe–As–Fe 129 to 132°).", "The formation energy is relative to ferromagnetic bcc Fe and black As (not its usual form).", "It has no gap, as the valence and conduction bands overlap, by at least 0.31 eV."]}, "run_times": {"relaxation_and_ground_state": ["The learned potential PET-OMat, first guess at the structure, which DFT may not use (10 atoms): 12 s on 4 vCPUs (AMD EPYC).", "r²SCAN single point, 11 runs (10 atoms): from 10 s (6×6×6 k-mesh, light settings) to 59 s (6×6×6 k-mesh, spin-polarised, light settings) on 4 vCPUs (AMD EPYC), summing to 4.0 min.", "r²SCAN single point, 10 runs (spin-polarised): from 12 s to 22 s (both of those: 20 atoms, 108 k-points, light settings) on 16 vCPUs, summing to 2.7 min.", "r²SCAN relaxation, 4 runs (10 atoms, spin-polarised): from 20 s (6×6×6 k-mesh, 9 steps) to 26 s (320 k-points, 7 steps) on 16 vCPUs (AMD EPYC), summing to 90 s.", "r²SCAN single point with band energies, 3 runs (10 atoms, 9×9×9 k-mesh, spin-polarised): from 21 s (bands at 30 k-points) to 42 s (bands at 246 k-points) on 16 vCPUs (AMD EPYC), summing to 86 s.", "Together these used 1.8 vCPU-hours."]}}